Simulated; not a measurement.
{"material": "amorphous In₅₇Hf₂₅Zn₁₈ oxide", "nominal_atomic_percent": {"Hf": 9.86, "In": 22.49, "O": 60.55, "Zn": 7.1}, "how_its_cells_were_made": "The learned potential PET-MAD-S 1.6 cooled 6 melts of about 98 atoms (starting temperature 4000 to 4400 K) at 87 to 97 K/ps, with its pressure corrected to DFT's, to 45% of their starting temperature, and then to 300 K in a few ps. VASP, in r²SCAN+rVV10 without spin, then relaxed each glass's atoms and volume at 0 K. Springs kept the hot anions from pairing. So fast a quench leaves more disorder than a real glass has, and the composition may really crystallise or unmix.", "cell": "Number 4 of 6. One cell's values scatter about the glass's.", "atoms_in_the_cell": {"Hf": 10, "In": 22, "O": 60, "Zn": 7}, "structure": {"method": "A learned potential's quench, last relaxed in r²SCAN+rVV10 by our DFT code.", "cubic_cell_side_angstrom": 10.927, "positions_angstrom": {"Hf": [[1.29, 4.69, 4.61], [3.71, 4.23, 10.07], [6.77, 7.73, 9.79], [2.53, 9.5, 3.89], [6.84, 3.91, 4.25], [5.46, 5.58, 1.64], [10.86, 7.44, 3.83], [9.41, 2.12, 10.33], [3.88, 2.72, 3.5], [10.57, 0.04, 2.21]], "In": [[3.75, 3.62, 6.87], [9.26, 4.8, 2.0], [6.01, 1.95, 1.0], [7.72, 7.26, 4.27], [9.67, 7.6, 0.57], [2.02, 6.06, 1.58], [1.49, 1.25, 5.46], [3.65, 7.97, 9.76], [3.29, 0.32, 0.57], [1.36, 2.53, 8.8], [7.03, 0.18, 3.99], [0.17, 5.24, 9.95], [9.59, 4.9, 6.91], [7.15, 1.95, 7.33], [5.4, 9.06, 2.05], [9.62, 2.15, 4.58], [0.63, 9.98, 10.14], [1.33, 2.76, 1.56], [6.45, 5.57, 7.09], [5.23, 8.94, 6.56], [7.39, 4.68, 9.76], [4.16, 6.54, 4.54]], "O": [[8.58, 3.35, 3.25], [7.59, 2.93, 10.85], [0.18, 5.45, 2.96], [7.88, 3.9, 7.81], [6.62, 6.2, 0.13], [9.45, 8.28, 5.04], [2.62, 3.1, 5.06], [6.79, 8.97, 3.56], [8.24, 8.85, 10.49], [6.55, 0.04, 1.86], [1.2, 0.66, 1.05], [5.28, 4.72, 8.83], [8.41, 1.05, 8.71], [6.24, 10.7, 5.9], [10.84, 6.01, 8.06], [2.5, 4.43, 8.37], [2.87, 5.51, 5.77], [4.91, 4.57, 3.46], [5.33, 8.58, 0.04], [10.41, 3.46, 9.02], [5.41, 7.99, 8.38], [3.39, 2.01, 1.8], [10.55, 9.41, 0.89], [5.09, 1.96, 7.45], [2.66, 9.77, 10.17], [5.19, 0.63, 10.55], [9.19, 5.59, 0.01], [0.47, 9.45, 3.36], [0.17, 9.58, 8.17], [3.72, 6.13, 0.18], [2.6, 7.72, 8.04], [8.07, 5.37, 5.41], [9.12, 0.18, 3.7], [2.04, 7.39, 3.33], [2.39, 4.24, 2.82], [3.13, 2.22, 9.93], [2.38, 1.76, 7.24], [10.79, 3.66, 5.6], [5.06, 3.83, 0.68], [3.82, 8.58, 5.03], [10.36, 0.84, 6.11], [1.8, 4.32, 0.12], [7.62, 2.19, 5.33], [1.47, 10.03, 5.6], [3.43, 0.7, 4.42], [10.33, 3.23, 0.9], [0.73, 6.95, 0.17], [5.88, 2.19, 3.31], [9.18, 0.72, 0.84], [7.18, 5.45, 2.77], [3.87, 10.31, 7.51], [7.71, 6.46, 8.51], [0.52, 1.66, 3.45], [0.1, 1.01, 9.55], [9.24, 7.14, 2.58], [5.96, 7.08, 5.66], [5.55, 4.12, 5.88], [3.52, 9.92, 2.21], [4.68, 7.12, 2.61], [0.44, 6.35, 5.43]], "Zn": [[4.24, 0.82, 8.84], [1.62, 6.35, 7.22], [10.25, 9.99, 5.29], [9.99, 0.22, 7.93], [2.02, 9.48, 7.42], [7.79, 10.39, 0.52], [4.41, 0.66, 6.09]]}}, "density": {"method": "The volume that VASP's r²SCAN+rVV10 gave after the learned potential's quench.", "known_error": "It was 4% from the measured density (root mean square) in 45 oxide glasses and dense films.", "g_per_cm3": 7.29}, "thermal_conductivity": {"method": "Calculated by the harmonic theory of Allen and Feldman, in r²SCAN+rVV10 without spin, by our plane-wave PAW DFT code. That relaxed the cell's atoms again at its volume, to 0.003 eV/Å, and found its force constants by perturbation theory, at 500 eV and Γ. They were interpolated to 4×4×4 wavevectors, with the long-ranged forces of the Born charges. A mode's diffusivity sums its couplings to the others by the heat flux, and we gave that sum's delta function a Gaussian's standard deviation of 1 meV, which is four spacings of the lower half of the modes. The modes have Bose–Einstein statistics, and the structure is frozen at every temperature. Anharmonicity, the long free paths of sound waves, any electrons' heat and a film's interfaces are left out.", "known_error": "It usually reads low, and it failed its check on films. For about 55 bulk oxide glasses at room temperature, it gave a median 0.8 of the measured value, and 0.65 to 1.1 for eight in ten. About a quarter of those were measured as diffusivities, which we multiplied by our own heat capacities. For 19 oxide and nitride films the median was 0.8 too, but that range was 0.5 to 1.6, and it predicted the changes between one laboratory's films no better than assuming none. In–Zn and In–Ga–Zn oxides read 0.45 to 0.75, and no oxide of Hf or Zr could be checked. Other temperatures are nearly unchecked, and the cold values can be much lower still, as Si₃N₄'s was at 100 K.", "at_300_k_w_per_m_k": 0.777, "along_x_y_and_z_at_300_k_w_per_m_k": [0.779, 0.765, 0.786], "by_temperature_w_per_m_k": {"100 K": 0.43, "150 K": 0.565, "200 K": 0.663, "250 K": 0.73, "300 K": 0.777, "400 K": 0.833, "500 K": 0.863, "600 K": 0.881}}, "dielectric_response": {"method": "Perturbation theory in r²SCAN+rVV10 by our DFT code, on a shifted 2×2×2 mesh, with the ions' part from the harmonic modes at Γ. One soft mode can dominate that part in a cell.", "known_error": "These weren't themselves checked against measurements. In 356 oxide cells both constants were a median 2% above those of a method in VASP, whose static constant erred by about 25% against measured oxides. That one was 1.6 to 1.8 times too high for five of nine films with much La or Zr, and only 0.4 to 0.6 of the four highest measured constants, those of Nb₂O₅, SrTa₂O₆, LaLuO₃ and a bismuth borate.", "electronic_dielectric_constant": 4.3, "static_dielectric_constant": 19.7, "mean_born_charges_e": {"Hf": 4.74, "In": 3.29, "O": -2.25, "Zn": 2.13}}, "run_times": ["r²SCAN+rVV10 relaxation, perturbation theory with a field and Allen–Feldman sums in our DFT code (99 atoms): 730 s on 16 vCPUs (AMD EPYC)."]}